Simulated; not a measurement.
{"material": "Ni(001) on BaWO₄(101) (scheelite structure)", "family": "metal films on oxides and halides", "design": {"metal": "Ni(001)", "substrate": "BaWO4(101)"}, "interface": "Ni(001) on BaWO₄(101) (scheelite structure)", "metal_structure": "fcc", "model": "A clean film on a clean face, at 0 K. It is strained to a common cell with at least six of its atoms to a layer, and never to a smaller one or a multiple of that, even where the two lattices match, so it usually meets the face at many different sites. The work of adhesion is the work to part them, or twice the metal's surface energy if that is less. The contact angle follows from it by the Young–Dupré equation.", "method": "r²SCAN+rVV10 with PAW at 450 eV, in the DFT code. The learned potential PET-MAD searched for the face's reconstruction and the film's placing, and DFT relaxed the lowest that it found, with the ceramic's lower half held and the film's outer layers rigid. There is no dipole correction. Each material's crystal and surface energy, and an insulator's band edges, were calculated once beforehand, and aren't among this design's timed runs.", "check_against_measurements": {"summary": "The work of adhesion was compared with published wetting, mostly read at second hand (Harding 1970, Ogino 1973, Li 1992, Gladkikh 2015, and others). Nearly all is of liquid drops, whose works were divided by 0.78, the median ratio of the liquids' measured tensions to the calculated surface energies. On 46 pairs, changes were 0.73 J/m² off, against 0.84 for predicting none, but changes of substrate alone were no better than predicting none, and Fe, Co and Ni on silica came out about 1 J/m² too low. So the least change is supported only for a change of metal. A single contact angle, fitted to all pairs, does better, at 0.60. Pairs that reacted in the laboratory were left out, though some are allowed here, such as Ti on MgO. The angle was not scored, and the height and the barrier are unchecked. Three pairs that were found later, on Y₂O₃ and BaTiO₃, were missed by 0.4 to 0.6 J/m², and leave those figures nearly as they are. Only 16 of the listed crystals were compared, so the rest are unchecked, as are films of Sb, Bi and compounds.", "properties": {"work of adhesion": {"bar": "missed, with an error in a change of 0.73 J/m² where at most 0.45 was allowed, and 73% of signs right where 80% were needed", "least_change_taken_as_resolved": "0.8 J/m²"}}, "failed": {"a work of adhesion's change between two substrates": "an error in a change of 0.68 J/m², against a bar of 0.45 and 0.60 for predicting no change"}}, "warnings": ["The pair was screened for reactions by a potential with no spin, which can miss this metal's.", "There is no Hubbard U, and no spin unless the metal is a magnet, so electrons that pass to the oxide's cations are poorly described."], "work_of_adhesion_J_per_m2": 0.79, "work_to_part_J_per_m2": 0.79, "work_to_part_before_sides_relax_J_per_m2": 1.08, "work_to_part_by_PET_MAD_J_per_m2": 0.51, "given_back_as_sides_relax_J_per_m2": {"film": 0.16, "ceramic": 0.14}, "contact_angle_degrees": 137, "metal_surface_energy_J_per_m2": 2.91, "ceramic_surface_energy_mean_of_both_faces_J_per_m2": 0.69, "first_layer_above_highest_ceramic_atom_angstrom": 2.09, "first_layer_to_nearest_ceramic_atom": {"Ni–Ba": {"least_angstrom": 2.86, "mean_angstrom": 3.58, "film_atoms": 13, "film_atoms_near_the_least": 3, "near_means_within_angstrom": 0.35}, "Ni–O": {"least_angstrom": 2.01, "mean_angstrom": 2.86, "film_atoms": 13, "film_atoms_near_the_least": 4, "near_means_within_angstrom": 0.35}, "Ni–W": {"least_angstrom": 3.29, "mean_angstrom": 4.12, "film_atoms": 13, "film_atoms_near_the_least": 4, "near_means_within_angstrom": 0.35}}, "in_the_top_angstrom_of_a_cell_of_the_bare_face": "3 O and 1 Ba", "area_angstrom2": 77.3, "film_principal_strains": [0.0451, -0.053], "angle_as_laid_between_film_shortest_in_plane_bond_and_face_shortest_repeat_degrees": 26.1, "k_mesh": [5, 2, 1], "electron_barrier_with_HSE06_edges_eV": 2.01, "ceramic_HSE06_gap_on_its_mesh_eV": 6.33, "barrier_range_over_the_middle_atoms_eV": 0.41, "barrier_definition": "The bulk's HSE06 conduction edge, lined up on the electrostatic potential at the slab's middle atoms, less the slab's r²SCAN+rVV10 Fermi level. The range is the span of those atoms' line-ups. That span is between single sites of a thin, relaxed slab, and isn't the mean's error. In 173 test designs the innermost atoms alone moved the mean by at most about 0.25 eV.", "bulk_HSE06_and_r2SCAN_edges_seconds_on_16_CPUs": 168, "crystals": ["BaWO₄ is indexed in I41/a, with a = 5.615 Å, c = 12.570 Å, as DFT relaxed it. It started from the Materials Project's entry mp-19048, which PET-MAD relaxed first."], "structure_relaxed_by_PET_MAD": {"cell_angstrom": [[2.12, 5.199, 0.0], [-12.748, 5.199, 0.0], [0.0, 0.0, 27.376]], "elements": ["Ba", "Ba", "O", "O", "O", "O", "O", "O", "W", "W", "O", "O", "O", "O", "W", "W", "O", "O", "O", "O", "O", "O", "Ba", "Ba", "Ba", "Ba", "O", "O", "O", "O", "O", "O", "W", "W", "O", "O", "O", "O", "W", "W", "O", "O", "O", "O", "O", "O", "Ba", "Ba", "Ni", "Ni", "Ni", "Ni", "Ni", "Ni", "Ni", "Ni", "Ni", "Ni", "Ni", "Ni", "Ni", "Ni", "Ni", "Ni", "Ni", "Ni", "Ni", "Ni", "Ni", "Ni", "Ni", "Ni", "Ni", "Ni", "Ni", "Ni", "Ni", "Ni", "Ni", "Ni", "Ni", "Ni", "Ni", "Ni", "Ni", "Ni", "Ni", "Ni", "Ni", "Ni", "Ni", "Ni", "Ni", "Ni", "Ni", "Ni", "Ni", "Ni", "Ni", "Ni"], "positions_angstrom": [[-4.735, 4.893, 5.621], [-10.049, 10.092, 5.621], [0.157, 4.12, 5.5], [-7.277, 4.12, 5.5], [-2.626, 3.437, 5.849], [-7.94, 8.636, 5.849], [-2.678, 6.441, 6.377], [-10.112, 6.441, 6.377], [-1.026, 3.404, 6.611], [-6.34, 8.603, 6.611], [-0.538, 1.693, 6.879], [-5.852, 6.892, 6.879], [-5.365, 3.645, 7.792], [-10.678, 8.844, 7.792], [-4.781, 1.962, 7.989], [-10.095, 7.161, 7.989], [-1.059, 4.262, 8.184], [-8.493, 4.262, 8.184], [-3.159, 2.045, 8.727], [-8.473, 7.244, 8.727], [-3.73, 6.19, 9.04], [-11.164, 6.19, 9.04], [-1.073, 0.438, 9.259], [-6.387, 5.637, 9.259], [-2.563, 4.151, 10.488], [-10.012, 4.067, 10.502], [-5.266, 3.877, 11.004], [-10.573, 8.959, 10.984], [-0.479, 2.488, 10.916], [-5.763, 7.668, 10.97], [-0.508, 5.48, 12.127], [-7.998, 5.375, 11.996], [1.097, 2.552, 11.755], [-4.187, 7.849, 11.794], [-3.382, 6.26, 11.921], [-10.951, 6.114, 11.9], [-3.191, 2.995, 12.939], [-8.655, 7.931, 13.094], [-2.927, 1.333, 13.522], [-8.311, 6.239, 13.518], [0.86, 3.032, 13.427], [-6.532, 3.116, 13.475], [-1.469, 1.328, 14.569], [-6.853, 6.16, 14.57], [-2.136, 5.997, 14.629], [-9.597, 5.473, 14.526], [-4.566, 5.002, 14.001], [-12.155, 4.89, 13.98], [-4.605, 8.523, 16.697], [-4.493, 6.148, 16.821], [-2.2, 8.954, 16.784], [-7.377, 10.589, 16.479], [-7.099, 8.178, 16.692], [-4.765, 10.976, 16.512], [-9.755, 10.145, 16.846], [-7.428, 12.998, 16.74], [-12.222, 12.111, 16.484], [-12.15, 9.686, 16.75], [-9.804, 12.534, 16.728], [-14.872, 11.745, 16.506], [-12.511, 14.516, 16.685], [-3.575, 9.965, 18.393], [-3.293, 7.53, 18.398], [-3.16, 5.115, 18.419], [-6.097, 11.929, 18.351], [-5.982, 9.59, 18.314], [-5.812, 7.185, 18.411], [-8.527, 11.528, 18.405], [-8.367, 9.134, 18.413], [-11.202, 13.539, 18.38], [-11.08, 11.174, 18.413], [-10.863, 8.736, 18.451], [-13.585, 13.085, 18.336], [-13.507, 10.748, 18.344], [-4.649, 8.543, 20.142], [-4.484, 6.144, 20.142], [-2.199, 8.943, 20.142], [-7.265, 10.543, 20.142], [-7.1, 8.143, 20.142], [-4.814, 10.943, 20.142], [-9.715, 10.143, 20.142], [-7.43, 12.942, 20.142], [-12.331, 12.142, 20.142], [-12.166, 9.743, 20.142], [-9.88, 12.542, 20.142], [-14.782, 11.743, 20.142], [-12.496, 14.542, 20.142], [-3.506, 9.943, 21.876], [-3.341, 7.543, 21.876], [-3.176, 5.144, 21.876], [-6.122, 11.943, 21.876], [-5.957, 9.543, 21.876], [-5.792, 7.144, 21.876], [-8.573, 11.543, 21.876], [-8.408, 9.143, 21.876], [-11.188, 13.542, 21.876], [-11.023, 11.143, 21.876], [-10.858, 8.743, 21.876], [-13.639, 13.142, 21.876], [-13.474, 10.743, 21.876]]}, "structure_relaxed_by_DFT": {"cell_angstrom": [[2.12, 5.199, 0.0], [-12.748, 5.199, 0.0], [0.0, 0.0, 27.376]], "elements": ["Ba", "Ba", "O", "O", "O", "O", "O", "O", "W", "W", "O", "O", "O", "O", "W", "W", "O", "O", "O", "O", "O", "O", "Ba", "Ba", "Ba", "Ba", "O", "O", "O", "O", "O", "O", "W", "W", "O", "O", "O", "O", "W", "W", "O", "O", "O", "O", "O", "O", "Ba", "Ba", "Ni", "Ni", "Ni", "Ni", "Ni", "Ni", "Ni", "Ni", "Ni", "Ni", "Ni", "Ni", "Ni", "Ni", "Ni", "Ni", "Ni", "Ni", "Ni", "Ni", "Ni", "Ni", "Ni", "Ni", "Ni", "Ni", "Ni", "Ni", "Ni", "Ni", "Ni", "Ni", "Ni", "Ni", "Ni", "Ni", "Ni", "Ni", "Ni", "Ni", "Ni", "Ni", "Ni", "Ni", "Ni", "Ni", "Ni", "Ni", "Ni", "Ni", "Ni", "Ni"], "positions_angstrom": [[-4.735, 4.893, 5.621], [-10.049, 10.092, 5.621], [0.157, 4.12, 5.5], [-7.277, 4.12, 5.5], [-2.626, 3.437, 5.849], [-7.94, 8.636, 5.849], [-2.678, 6.441, 6.377], [-10.112, 6.441, 6.377], [-1.026, 3.404, 6.611], [-6.34, 8.603, 6.611], [-0.538, 1.693, 6.879], [-5.852, 6.892, 6.879], [-5.365, 3.645, 7.792], [-10.678, 8.844, 7.792], [-4.781, 1.962, 7.989], [-10.095, 7.161, 7.989], [-1.059, 4.262, 8.184], [-8.493, 4.262, 8.184], [-3.159, 2.045, 8.727], [-8.473, 7.244, 8.727], [-3.73, 6.19, 9.04], [-11.164, 6.19, 9.04], [-1.073, 0.438, 9.259], [-6.387, 5.637, 9.259], [-2.558, 4.13, 10.501], [-10.007, 4.055, 10.525], [-5.25, 3.822, 10.913], [-10.566, 8.941, 10.908], [-0.477, 2.474, 10.902], [-5.763, 7.653, 10.943], [-0.502, 5.455, 11.976], [-7.946, 5.389, 11.861], [1.108, 2.559, 11.726], [-4.177, 7.832, 11.754], [-3.388, 6.236, 11.904], [-10.933, 6.125, 11.875], [-3.214, 2.939, 12.879], [-8.641, 7.927, 12.998], [-2.91, 1.266, 13.415], [-8.261, 6.233, 13.404], [0.873, 3.073, 13.383], [-6.522, 3.147, 13.414], [-1.446, 1.261, 14.442], [-6.806, 6.172, 14.447], [-2.078, 5.87, 14.532], [-9.535, 5.441, 14.388], [-4.538, 4.952, 13.981], [-12.096, 4.872, 13.964], [-4.603, 8.525, 16.666], [-4.482, 6.152, 16.796], [-2.191, 8.974, 16.76], [-7.376, 10.6, 16.396], [-7.097, 8.188, 16.657], [-4.752, 10.962, 16.449], [-9.736, 10.152, 16.817], [-7.419, 13.005, 16.71], [-12.218, 12.124, 16.406], [-12.139, 9.694, 16.715], [-9.815, 12.529, 16.699], [-14.858, 11.803, 16.426], [-12.505, 14.523, 16.639], [-3.558, 9.97, 18.363], [-3.293, 7.536, 18.366], [-3.146, 5.132, 18.378], [-6.088, 11.936, 18.305], [-5.965, 9.588, 18.274], [-5.811, 7.182, 18.369], [-8.517, 11.542, 18.369], [-8.353, 9.146, 18.375], [-11.197, 13.544, 18.339], [-11.078, 11.176, 18.371], [-10.857, 8.744, 18.412], [-13.581, 13.103, 18.307], [-13.504, 10.758, 18.284], [-4.642, 8.552, 20.134], [-4.477, 6.152, 20.134], [-2.192, 8.952, 20.134], [-7.258, 10.551, 20.134], [-7.093, 8.152, 20.134], [-4.807, 10.951, 20.134], [-9.708, 10.151, 20.134], [-7.423, 12.951, 20.134], [-12.324, 12.151, 20.134], [-12.159, 9.752, 20.134], [-9.874, 12.551, 20.134], [-14.774, 11.751, 20.134], [-12.489, 14.55, 20.134], [-3.5, 9.952, 21.868], [-3.334, 7.552, 21.868], [-3.169, 5.152, 21.868], [-6.115, 11.951, 21.868], [-5.95, 9.552, 21.868], [-5.785, 7.152, 21.868], [-8.566, 11.551, 21.868], [-8.4, 9.152, 21.868], [-11.181, 13.551, 21.868], [-11.016, 11.151, 21.868], [-10.851, 8.752, 21.868], [-13.632, 13.151, 21.868], [-13.467, 10.751, 21.868]]}, "notes_on_the_results": {"warnings": ["The ceramic's top, from which the height is taken, is at its highest O, and 0.26 Å above the bare face's. Of the atoms in its outer 1 Å, 4 of 6 O have risen by 0.11 to 0.53 Å, 2 of 2 W have risen by 0.25 to 0.26 Å and 2 of 2 Ba have sunk by 0.15 to 0.17 Å. The rest have kept their heights within 0.1 Å."]}, "run_times": ["search of a film's placings with PET-MAD (100 atoms): 133 s on 16 vCPUs (Intel Xeon).", "r²SCAN+rVV10 relaxation of a slab, 5 runs (48 to 100 atoms): 113 to 959 s each on 16 vCPUs (AMD EPYC, Intel Xeon).", "r²SCAN+rVV10 levels of a slab (100 atoms): 196 s on 16 vCPUs (AMD EPYC)."]}